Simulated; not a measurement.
{"material": "amorphous Al₀.₆Zr₀.₄O₁.₄₆N₀.₁₆ on InAs", "family": "amorphous insulators on silicon, germanium and other cubic channels", "design": {"channel": "InAs", "host": "Al", "guest": "Zr", "share": 0.4, "nitrogen": 0.1}, "what": "one periodic stack of amorphous Al₀.₆Zr₀.₄O₁.₄₆N₀.₁₆ and InAs(001), with two interfaces", "formula": "Al39In48Zr26As40N11O106", "method": "A stack is periodic, with two abrupt interfaces on InAs(001), and has no native oxide, interlayer, hydrogen or fixed charge. Both of the channel's faces end in In. The insulator has just enough extra anions to take the electrons of the faces' cut bonds. The insulator was melted and quenched between the faces by the learned potential PET-MAD, with every mass set to 25 u, under restraints that keep the channel whole, its back bonds free of anions, the anions apart and the film unpolarised. Then r²SCAN relaxed it for up to about eight steps at one k-point, with the channel's inner planes held, and lined up the two sides by the potentials at their atoms. The insulator's edges are medians over 6 cells of the glass alone, which PET-MAD quenched and r²SCAN relaxed. They are from PBE0 with 1/ε∞ of exact exchange, in one snapshot of PET-MAD's zero-point and 300 K vibrations. The channel's edges are HSE06's at r²SCAN's lattice, with the valence edge raised as spin–orbit coupling raises r²SCAN's. The code is our DFT code, but for the channel's lattice and spin–orbit shift and the glass's ε∞, which are VASP's.", "check_against_measurements": {"summary": "This method failed its check, against internal photoemission from one group on 12 channels and photoemission from seven groups on silicon. Between channels, a change in the insulator's conduction edge over the channel's valence edge was 0.68 eV off (root mean square), where 0.5 was allowed and predicting no change gives 0.70. A change of insulator was 0.69 eV off for electrons, against 0.64, and 0.87 for holes, against 0.92. Without silica, both were about twice as far off as predicting no change. Against internal photoemission, the conduction edges of insulators other than silica lay 0.5 eV too low on silicon, on average, and 0.5 eV too high on germanium. Barriers for holes were 0.7 eV too high on average, and Al₂O₃'s and HfO₂'s on silicon 0.9 to 2.3 eV too high. Nine of the alloy channels weren't compared, SiGe among them. The channel's gap, which the barrier for electrons subtracts, is unchecked, as are the density, the permittivity and the bonds.", "properties": {}}, "caveats": ["The potential feels no long-range field, and it sets where the ions near the interface end up, and so the interface's dipole. Melting eight pairs again in r²SCAN moved their mean barriers by up to 0.7 eV, and the standard errors leave that out.", "A stack has a gap if r²SCAN gives it over 0.3 eV at its one k-point. The others are averaged in, and the mean is unsound if they are the majority.", "By our own rule, a cell is partly crystallised if its cations' strongest Bragg peak is over half a perfect crystal's. Glassy ones have 0.15 to 0.4 of it, and some lie between.", "The hybrid's gaps of these glasses can miss those of real films by about 2 eV either way. Silica's is 9.9 eV against a measured 8.9 (Afanas'ev and Stesmans, 2000)."], "against_photoemission": "This very pair wasn't compared. In the check's Al₂O₃ on InAs, the insulator's conduction edge over the channel's valence edge is 0.26 eV above one group's measured value, and the barrier for holes is 0.80 eV above what follows from that group's gap of the insulator. Nitrogen moves the valence edge, and this design may miss by another amount.", "this_stack": {"electron_barrier_ev": 3.094, "hole_barrier_ev": 2.423, "r2scan_gap_at_one_k_point_ev": 1.161}, "mean_of_all_stacks": {"electron_barrier_ev": 3.157, "hole_barrier_ev": 2.363, "percent_with_a_gap": 100.0}, "partly_crystallised": false, "strongest_bragg_peak_of_the_cations": 0.154, "mean_atom_of_the_channel_faces": {"bonds_to_insulator_anions": 2.438, "bonds_to_insulator_cations": 0.625, "bonds_along_the_face": 0.0, "share_with_under_four_bonds": 0.0}, "largest_force_left_ev_angstrom": 0.049, "quench_ps": 13.8, "structure_from_learned_potential": {"lattice_angstrom": [[12.219, 0.0, 0.0], [0.0, 12.219, 0.0], [0.0, 0.0, 32.644]], "sites_fractional": [["In", 0.0282, 0.0225, 0.4671], ["In", 0.2211, 0.2622, 0.4786], ["In", 0.004, 0.4629, 0.4652], ["In", 0.2666, 0.7532, 0.4673], ["In", 0.5365, 0.0231, 0.4537], ["In", 0.7433, 0.2568, 0.4769], ["In", 0.469, 0.4503, 0.4754], ["In", 0.8235, 0.7787, 0.4803], ["As", 0.1345, 0.3644, 0.4143], ["As", 0.3687, 0.1331, 0.4236], ["As", 0.1383, 0.8823, 0.4189], ["As", 0.3826, 0.6132, 0.4251], ["As", 0.6244, 0.3781, 0.4252], ["As", 0.8723, 0.1302, 0.427], ["As", 0.6546, 0.8648, 0.4263], ["As", 0.8919, 0.6277, 0.4261], ["In", 0.9939, 0.2448, 0.3737], ["In", 0.2585, 0.0077, 0.3732], ["In", 0.0052, 0.755, 0.3754], ["In", 0.2546, 0.5052, 0.373], ["In", 0.4997, 0.2521, 0.376], ["In", 0.756, 0.0019, 0.3753], ["In", 0.5088, 0.7515, 0.3773], ["In", 0.7533, 0.5101, 0.3781], ["As", 0.125, 0.125, 0.3275], ["As", 0.375, 0.375, 0.3275], ["As", 0.125, 0.625, 0.3275], ["As", 0.375, 0.875, 0.3275], ["As", 0.625, 0.125, 0.3275], ["As", 0.875, 0.375, 0.3275], ["As", 0.625, 0.625, 0.3275], ["As", 0.875, 0.875, 0.3275], ["In", 0.0, 0.0, 0.2807], ["In", 0.25, 0.25, 0.2807], ["In", 0.0, 0.5, 0.2807], ["In", 0.25, 0.75, 0.2807], ["In", 0.5, 0.0, 0.2807], ["In", 0.75, 0.25, 0.2807], ["In", 0.5, 0.5, 0.2807], ["In", 0.75, 0.75, 0.2807], ["As", 0.125, 0.375, 0.2339], ["As", 0.375, 0.125, 0.2339], ["As", 0.125, 0.875, 0.2339], ["As", 0.375, 0.625, 0.2339], ["As", 0.625, 0.375, 0.2339], ["As", 0.875, 0.125, 0.2339], ["As", 0.625, 0.875, 0.2339], ["As", 0.875, 0.625, 0.2339], ["In", 0.0, 0.25, 0.1872], ["In", 0.25, 0.0, 0.1872], ["In", 0.0, 0.75, 0.1872], ["In", 0.25, 0.5, 0.1872], ["In", 0.5, 0.25, 0.1872], ["In", 0.75, 0.0, 0.1872], ["In", 0.5, 0.75, 0.1872], ["In", 0.75, 0.5, 0.1872], ["As", 0.125, 0.125, 0.1404], ["As", 0.375, 0.375, 0.1404], ["As", 0.125, 0.625, 0.1404], ["As", 0.375, 0.875, 0.1404], ["As", 0.625, 0.125, 0.1404], ["As", 0.875, 0.375, 0.1404], ["As", 0.625, 0.625, 0.1404], ["As", 0.875, 0.875, 0.1404], ["In", 0.9965, 0.0108, 0.0912], ["In", 0.2669, 0.2325, 0.0951], ["In", 0.9979, 0.501, 0.0915], ["In", 0.2503, 0.7495, 0.0939], ["In", 0.5075, 0.9958, 0.0925], ["In", 0.7524, 0.253, 0.0905], ["In", 0.5016, 0.4977, 0.0936], ["In", 0.7528, 0.7474, 0.0938], ["As", 0.1502, 0.3737, 0.0536], ["As", 0.3951, 0.1254, 0.0446], ["As", 0.1237, 0.8764, 0.0484], ["As", 0.4013, 0.646, 0.0473], ["As", 0.6154, 0.3725, 0.041], ["As", 0.8871, 0.1465, 0.0381], ["As", 0.6447, 0.8806, 0.0443], ["As", 0.8555, 0.6151, 0.044], ["In", 0.0313, 0.29, 0.9957], ["In", 0.2863, 0.9646, 0.0094], ["In", 0.9822, 0.7561, 0.0068], ["In", 0.2626, 0.5203, 0.0127], ["In", 0.5376, 0.2312, 0.985], ["In", 0.7585, 0.0114, 0.9942], ["In", 0.5267, 0.7616, 0.9933], ["In", 0.6982, 0.5221, 0.9917], ["N", 0.9088, 0.7648, 0.6918], ["O", 0.9523, 0.8709, 0.6129], ["O", 0.9065, 0.8326, 0.8045], ["O", 0.1424, 0.6723, 0.6456], ["O", 0.5894, 0.5837, 0.8746], ["Zr", 0.0798, 0.7381, 0.7021], ["O", 0.1328, 0.6417, 0.005], ["N", 0.7654, 0.4834, 0.9323], ["Al", 0.215, 0.083, 0.8244], ["O", 0.9642, 0.536, 0.5258], ["O", 0.9991, 0.238, 0.7729], ["O", 0.7725, 0.2201, 0.623], ["O", 0.3848, 0.7596, 0.5221], ["O", 0.6681, 0.1999, 0.7115], ["O", 0.4694, 0.8541, 0.7561], ["O", 0.9943, 0.4564, 0.9804], ["Al", 0.4953, 0.5816, 0.9159], ["O", 0.3852, 0.3096, 0.5028], ["Zr", 0.1024, 0.6159, 0.7911], ["O", 0.5942, 0.1641, 0.4879], ["O", 0.2122, 0.387, 0.8666], ["Zr", 0.284, 0.2629, 0.9053], ["Al", 0.5687, 0.8255, 0.7964], ["O", 0.2946, 0.4645, 0.7202], ["Zr", 0.4486, 0.0256, 0.9369], ["Zr", 0.6199, 0.8983, 0.6967], ["O", 0.0964, 0.5851, 0.7264], ["O", 0.5822, 0.964, 0.8132], ["O", 0.1592, 0.4172, 0.6554], ["Al", 0.1611, 0.0387, 0.9188], ["O", 0.2366, 0.4902, 0.9468], ["O", 0.4804, 0.5361, 0.5304], ["Zr", 0.3541, 0.9242, 0.5476], ["Al", 0.4763, 0.3884, 0.8641], ["O", 0.313, 0.0961, 0.5505], ["O", 0.164, 0.6595, 0.9006], ["O", 0.4079, 0.2073, 0.9391], ["Al", 0.1446, 0.7995, 0.8866], ["O", 0.7981, 0.2232, 0.7811], ["Al", 0.7069, 0.6061, 0.9054], ["O", 0.2231, 0.8863, 0.5109], ["Al", 0.9578, 0.6609, 0.8862], ["O", 0.1775, 0.2997, 0.7241], ["Al", 0.4495, 0.8029, 0.6209], ["O", 0.8005, 0.0378, 0.9332], ["Al", 0.3743, 0.8243, 0.7151], ["O", 0.2306, 0.1157, 0.8785], ["O", 0.4233, 0.4986, 0.8354], ["Zr", 0.925, 0.1462, 0.819], ["O", 0.9467, 0.9546, 0.743], ["Al", 0.3866, 0.7894, 0.867], ["Al", 0.8799, 0.5151, 0.727], ["O", 0.3195, 0.9645, 0.7182], ["O", 0.7621, 0.2832, 0.5491], ["N", 0.4989, 0.565, 0.6874], ["Zr", 0.7259, 0.0496, 0.8786], ["O", 0.0287, 0.2581, 0.8535], ["O", 0.0171, 0.0766, 0.9126], ["Al", 0.9091, 0.4478, 0.9376], ["O", 0.952, 0.3541, 0.5728], ["O", 0.7325, 0.9502, 0.7375], ["Zr", 0.7412, 0.3276, 0.8985], ["O", 0.093, 0.9475, 0.5645], ["O", 0.1233, 0.1332, 0.5066], ["Al", 0.8598, 0.4302, 0.5368], ["O", 0.4004, 0.2491, 0.7493], ["Al", 0.1926, 0.5397, 0.628], ["N", 0.5986, 0.6367, 0.954], ["O", 0.808, 0.4111, 0.8427], ["O", 0.5994, 0.404, 0.6119], ["O", 0.9911, 0.6056, 0.8339], ["Zr", 0.462, 0.171, 0.5276], ["O", 0.2541, 0.8318, 0.8561], ["O", 0.4374, 0.9184, 0.8847], ["O", 0.244, 0.9851, 0.6143], ["O", 0.4288, 0.4484, 0.9109], ["O", 0.7593, 0.6506, 0.6212], ["Zr", 0.6164, 0.03, 0.5965], ["N", 0.6773, 0.7407, 0.7193], ["O", 0.8818, 0.1911, 0.7057], ["Al", 0.5432, 0.2726, 0.7261], ["O", 0.4889, 0.9205, 0.5935], ["O", 0.2343, 0.6107, 0.8242], ["N", 0.9535, 0.887, 0.5058], ["O", 0.1194, 0.9018, 0.9243], ["O", 0.4713, 0.9978, 0.5152], ["Al", 0.4218, 0.2101, 0.8016], ["O", 0.5996, 0.3982, 0.7448], ["Al", 0.8723, 0.2324, 0.5811], ["Al", 0.0093, 0.2226, 0.9057], ["O", 0.1281, 0.6877, 0.4988], ["Zr", 0.9096, 0.9583, 0.5636], ["Zr", 0.683, 0.3515, 0.7972], ["O", 0.7432, 0.7463, 0.5338], ["O", 0.1706, 0.2824, 0.5854], ["O", 0.517, 0.6887, 0.5966], ["O", 0.613, 0.354, 0.8575], ["Al", 0.8075, 0.8002, 0.8419], ["Zr", 0.28, 0.5443, 0.8767], ["Zr", 0.8274, 0.557, 0.8179], ["Zr", 0.6744, 0.0956, 0.7694], ["O", 0.2744, 0.0427, 0.9519], ["O", 0.7721, 0.5551, 0.6954], ["O", 0.8717, 0.0232, 0.6671], ["O", 0.337, 0.5337, 0.6137], ["Al", 0.8941, 0.3004, 0.7424], ["O", 0.5385, 0.0402, 0.7321], ["O", 0.3888, 0.6696, 0.8995], ["Zr", 0.8234, 0.8094, 0.7496], ["O", 0.5754, 0.0616, 0.9723], ["Al", 0.1261, 0.1952, 0.7544], ["Zr", 0.4739, 0.4557, 0.6443], ["N", 0.3704, 0.0611, 0.8076], ["O", 0.9753, 0.7111, 0.9427], ["Zr", 0.9388, 0.9151, 0.9217], ["N", 0.073, 0.0328, 0.8118], ["Al", 0.0242, 0.9064, 0.786], ["O", 0.9883, 0.5243, 0.9047], ["Al", 0.3227, 0.3158, 0.7102], ["Al", 0.5247, 0.5964, 0.8201], ["Al", 0.4201, 0.999, 0.7574], ["O", 0.1023, 0.0922, 0.7167], ["O", 0.2823, 0.2094, 0.6688], ["O", 0.3147, 0.7855, 0.5989], ["O", 0.3959, 0.2704, 0.852], ["Al", 0.1305, 0.3368, 0.8239], ["O", 0.4792, 0.6079, 0.7661], ["O", 0.6603, 0.5452, 0.799], ["O", 0.0912, 0.7829, 0.7645], ["O", 0.5597, 0.0786, 0.8847], ["O", 0.6512, 0.268, 0.94], ["O", 0.2042, 0.2191, 0.8008], ["O", 0.8006, 0.8965, 0.8813], ["O", 0.1253, 0.3842, 0.5085], ["O", 0.419, 0.8884, 0.9733], ["O", 0.113, 0.4411, 0.7859], ["O", 0.6525, 0.0439, 0.6552], ["O", 0.7523, 0.9938, 0.5674], ["Al", 0.0913, 0.8281, 0.5228], ["Al", 0.3808, 0.583, 0.7254], ["Al", 0.7683, 0.6937, 0.6724], ["O", 0.7295, 0.8445, 0.6524], ["Al", 0.0931, 0.3847, 0.5603], ["N", 0.5737, 0.2128, 0.7922], ["O", 0.9552, 0.1192, 0.5694], ["Al", 0.9579, 0.0644, 0.7079], ["O", 0.0786, 0.7399, 0.5678], ["Zr", 0.3926, 0.635, 0.5618], ["Zr", 0.6845, 0.636, 0.5708], ["O", 0.0024, 0.8004, 0.874], ["O", 0.8191, 0.4202, 0.7623], ["O", 0.7443, 0.5032, 0.5492], ["O", 0.9001, 0.8952, 0.9799], ["O", 0.3016, 0.7049, 0.7177], ["O", 0.1329, 0.8847, 0.6733], ["N", 0.8087, 0.6663, 0.8701], ["Zr", 0.1445, 0.8345, 0.6135], ["Al", 0.1714, 0.2758, 0.6407], ["O", 0.9098, 0.3043, 0.9299], ["O", 0.819, 0.1882, 0.8711], ["O", 0.9776, 0.41, 0.7159], ["O", 0.1372, 0.5203, 0.577], ["O", 0.4574, 0.3287, 0.6831], ["O", 0.7903, 0.0415, 0.8187], ["Al", 0.8695, 0.8815, 0.6561], ["Al", 0.1286, 0.4385, 0.724], ["Zr", 0.1502, 0.1067, 0.5707], ["Al", 0.6607, 0.2868, 0.5909], ["Zr", 0.0966, 0.5783, 0.951], ["Al", 0.0743, 0.6141, 0.5418], ["O", 0.4894, 0.7445, 0.8306], ["O", 0.8863, 0.6258, 0.7631], ["N", 0.5588, 0.18, 0.5777], ["O", 0.4653, 0.8336, 0.6724], ["O", 0.7063, 0.7822, 0.8025], ["Al", 0.7624, 0.1442, 0.6723], ["O", 0.8692, 0.3722, 0.4871], ["Zr", 0.2181, 0.0489, 0.6715], ["O", 0.1076, 0.1416, 0.6352], ["Al", 0.4791, 0.0132, 0.8455], ["Zr", 0.62, 0.5708, 0.7303], ["O", 0.1312, 0.2487, 0.9365]]}, "structure_after_r2scan": {"lattice_angstrom": [[12.219, 0.0, 0.0], [0.0, 12.219, 0.0], [0.0, 0.0, 32.644]], "sites_fractional": [["In", 0.0191, 0.0132, 0.4669], ["In", 0.2065, 0.2568, 0.479], ["In", 0.9892, 0.4555, 0.466], ["In", 0.2512, 0.7426, 0.467], ["In", 0.5267, 0.0163, 0.4529], ["In", 0.7304, 0.2483, 0.4773], ["In", 0.4568, 0.4385, 0.4745], ["In", 0.8132, 0.7752, 0.4801], ["As", 0.1261, 0.3628, 0.4147], ["As", 0.3615, 0.128, 0.4231], ["As", 0.1311, 0.8766, 0.418], ["As", 0.3759, 0.6071, 0.4255], ["As", 0.616, 0.3721, 0.425], ["As", 0.8658, 0.1255, 0.4272], ["As", 0.6483, 0.8606, 0.4258], ["As", 0.8835, 0.6231, 0.4265], ["In", 0.9894, 0.24, 0.3741], ["In", 0.2533, 0.0024, 0.373], ["In", 0.9986, 0.7483, 0.3755], ["In", 0.2501, 0.5008, 0.3733], ["In", 0.4938, 0.2466, 0.376], ["In", 0.7517, 0.9979, 0.3755], ["In", 0.5023, 0.7463, 0.3778], ["In", 0.7476, 0.505, 0.3787], ["As", 0.125, 0.125, 0.3275], ["As", 0.375, 0.375, 0.3275], ["As", 0.125, 0.625, 0.3275], ["As", 0.375, 0.875, 0.3275], ["As", 0.625, 0.125, 0.3275], ["As", 0.875, 0.375, 0.3275], ["As", 0.625, 0.625, 0.3275], ["As", 0.875, 0.875, 0.3275], ["In", 0.0, 0.0, 0.2807], ["In", 0.25, 0.25, 0.2807], ["In", 0.0, 0.5, 0.2807], ["In", 0.25, 0.75, 0.2807], ["In", 0.5, 0.0, 0.2807], ["In", 0.75, 0.25, 0.2807], ["In", 0.5, 0.5, 0.2807], ["In", 0.75, 0.75, 0.2807], ["As", 0.125, 0.375, 0.2339], ["As", 0.375, 0.125, 0.2339], ["As", 0.125, 0.875, 0.2339], ["As", 0.375, 0.625, 0.2339], ["As", 0.625, 0.375, 0.2339], ["As", 0.875, 0.125, 0.2339], ["As", 0.625, 0.875, 0.2339], ["As", 0.875, 0.625, 0.2339], ["In", 0.0, 0.25, 0.1872], ["In", 0.25, 0.0, 0.1872], ["In", 0.0, 0.75, 0.1872], ["In", 0.25, 0.5, 0.1872], ["In", 0.5, 0.25, 0.1872], ["In", 0.75, 0.0, 0.1872], ["In", 0.5, 0.75, 0.1872], ["In", 0.75, 0.5, 0.1872], ["As", 0.125, 0.125, 0.1404], ["As", 0.375, 0.375, 0.1404], ["As", 0.125, 0.625, 0.1404], ["As", 0.375, 0.875, 0.1404], ["As", 0.625, 0.125, 0.1404], ["As", 0.875, 0.375, 0.1404], ["As", 0.625, 0.625, 0.1404], ["As", 0.875, 0.875, 0.1404], ["In", 0.9937, 0.0127, 0.0913], ["In", 0.262, 0.2377, 0.0948], ["In", 0.9945, 0.5025, 0.0912], ["In", 0.2474, 0.7518, 0.094], ["In", 0.5029, 0.999, 0.0923], ["In", 0.7498, 0.2548, 0.0902], ["In", 0.5004, 0.498, 0.0931], ["In", 0.7494, 0.7493, 0.0934], ["As", 0.1438, 0.3758, 0.0525], ["As", 0.3854, 0.1247, 0.044], ["As", 0.1159, 0.8741, 0.0488], ["As", 0.3941, 0.6441, 0.0472], ["As", 0.6066, 0.3667, 0.0409], ["As", 0.8829, 0.1465, 0.0382], ["As", 0.6343, 0.8787, 0.0444], ["As", 0.8456, 0.61, 0.0444], ["In", 0.0239, 0.2881, 0.9958], ["In", 0.2755, 0.9627, 0.0088], ["In", 0.9711, 0.753, 0.0083], ["In", 0.2513, 0.5246, 0.0113], ["In", 0.524, 0.2219, 0.985], ["In", 0.7527, 0.007, 0.9964], ["In", 0.5149, 0.7596, 0.993], ["In", 0.6839, 0.519, 0.9919], ["N", 0.8921, 0.7574, 0.6924], ["O", 0.9384, 0.8657, 0.6136], ["O", 0.8856, 0.825, 0.8049], ["O", 0.1256, 0.6661, 0.6457], ["O", 0.5706, 0.5785, 0.8747], ["Zr", 0.0626, 0.7303, 0.7036], ["O", 0.1189, 0.6412, 0.0046], ["N", 0.7477, 0.4772, 0.9323], ["Al", 0.194, 0.0738, 0.8241], ["O", 0.9467, 0.5285, 0.5264], ["O", 0.9771, 0.228, 0.7728], ["O", 0.7539, 0.211, 0.6234], ["O", 0.3681, 0.748, 0.5213], ["O", 0.6526, 0.1893, 0.7129], ["O", 0.4519, 0.8456, 0.7546], ["O", 0.9789, 0.4517, 0.9803], ["Al", 0.4782, 0.577, 0.9163], ["O", 0.3719, 0.2969, 0.5018], ["Zr", 0.0827, 0.592, 0.792], ["O", 0.5828, 0.155, 0.488], ["O", 0.1965, 0.3748, 0.8703], ["Zr", 0.2653, 0.2468, 0.9063], ["Al", 0.5487, 0.8163, 0.7957], ["O", 0.3, 0.4589, 0.7045], ["Zr", 0.4357, 0.0191, 0.9361], ["Zr", 0.6028, 0.8924, 0.6973], ["O", 0.0809, 0.5689, 0.7248], ["O", 0.5587, 0.9562, 0.8107], ["O", 0.1266, 0.4114, 0.6532], ["Al", 0.1443, 0.0269, 0.9191], ["O", 0.2194, 0.4924, 0.9468], ["O", 0.454, 0.5218, 0.5294], ["Zr", 0.342, 0.9113, 0.5458], ["Al", 0.457, 0.3797, 0.8657], ["O", 0.2986, 0.0836, 0.5512], ["O", 0.1438, 0.6529, 0.9], ["O", 0.3946, 0.1993, 0.9386], ["Al", 0.1269, 0.7924, 0.8859], ["O", 0.7768, 0.2147, 0.7824], ["Al", 0.6879, 0.6008, 0.9056], ["O", 0.2084, 0.8785, 0.5103], ["Al", 0.9392, 0.6576, 0.886], ["O", 0.1613, 0.3127, 0.7262], ["Al", 0.436, 0.7955, 0.6199], ["O", 0.7884, 0.0295, 0.935], ["Al", 0.3575, 0.8188, 0.7135], ["O", 0.2107, 0.1048, 0.8783], ["O", 0.4044, 0.4888, 0.8362], ["Zr", 0.9093, 0.1335, 0.8197], ["O", 0.9308, 0.9489, 0.7442], ["Al", 0.3677, 0.7813, 0.8664], ["Al", 0.8563, 0.5055, 0.727], ["O", 0.3022, 0.9584, 0.7177], ["O", 0.7445, 0.2804, 0.5503], ["N", 0.4929, 0.5639, 0.6849], ["Zr", 0.7107, 0.0439, 0.8814], ["O", 0.01, 0.2424, 0.8557], ["O", 0.0012, 0.0655, 0.9151], ["Al", 0.8919, 0.442, 0.938], ["O", 0.9342, 0.3472, 0.5733], ["O", 0.715, 0.9437, 0.7383], ["Zr", 0.7248, 0.3217, 0.8988], ["O", 0.0789, 0.9408, 0.5646], ["O", 0.1114, 0.1257, 0.5063], ["Al", 0.8399, 0.4232, 0.5376], ["O", 0.3777, 0.2462, 0.7504], ["Al", 0.1754, 0.5363, 0.627], ["N", 0.5834, 0.6329, 0.9537], ["O", 0.7885, 0.4064, 0.8433], ["O", 0.5736, 0.3936, 0.6121], ["O", 0.9684, 0.606, 0.8339], ["Zr", 0.4472, 0.1595, 0.5271], ["O", 0.2359, 0.8247, 0.8554], ["O", 0.4208, 0.9095, 0.8839], ["O", 0.2266, 0.976, 0.6171], ["O", 0.4129, 0.4441, 0.9121], ["O", 0.7526, 0.6447, 0.6214], ["Zr", 0.602, 0.0217, 0.5973], ["N", 0.6604, 0.7346, 0.7197], ["O", 0.8629, 0.1832, 0.7061], ["Al", 0.5267, 0.2602, 0.7278], ["O", 0.4759, 0.9116, 0.5917], ["O", 0.2135, 0.5975, 0.8253], ["N", 0.9422, 0.8827, 0.5055], ["O", 0.105, 0.8907, 0.9253], ["O", 0.4541, 0.9872, 0.5121], ["Al", 0.4006, 0.2039, 0.802], ["O", 0.5817, 0.3892, 0.7453], ["Al", 0.8543, 0.225, 0.5817], ["Al", 0.987, 0.2101, 0.9078], ["O", 0.1109, 0.6806, 0.4987], ["Zr", 0.8946, 0.9517, 0.5637], ["Zr", 0.6622, 0.3447, 0.798], ["O", 0.7365, 0.7469, 0.5348], ["O", 0.1554, 0.277, 0.5841], ["O", 0.5051, 0.683, 0.5944], ["O", 0.5936, 0.3453, 0.8583], ["Al", 0.7866, 0.7955, 0.8425], ["Zr", 0.2618, 0.5351, 0.8785], ["Zr", 0.8082, 0.5519, 0.8187], ["Zr", 0.6555, 0.0863, 0.7705], ["O", 0.2587, 0.0384, 0.9512], ["O", 0.7523, 0.5476, 0.6947], ["O", 0.8562, 0.0153, 0.6684], ["O", 0.3183, 0.527, 0.6139], ["Al", 0.8688, 0.2892, 0.7437], ["O", 0.5195, 0.0338, 0.7316], ["O", 0.3701, 0.6632, 0.8996], ["Zr", 0.8058, 0.8017, 0.7499], ["O", 0.5622, 0.0521, 0.9709], ["Al", 0.108, 0.2033, 0.7539], ["Zr", 0.4518, 0.4444, 0.6474], ["N", 0.35, 0.0539, 0.8074], ["O", 0.957, 0.711, 0.9429], ["Zr", 0.9232, 0.904, 0.9234], ["N", 0.052, 0.0212, 0.8142], ["Al", 0.006, 0.8959, 0.7872], ["O", 0.9684, 0.5217, 0.9053], ["Al", 0.3092, 0.3112, 0.7089], ["Al", 0.5036, 0.587, 0.8196], ["Al", 0.403, 0.9911, 0.7577], ["O", 0.0847, 0.0957, 0.7172], ["O", 0.2596, 0.21, 0.6695], ["O", 0.3009, 0.7783, 0.5982], ["O", 0.377, 0.2612, 0.8529], ["Al", 0.1102, 0.3247, 0.8294], ["O", 0.4587, 0.5961, 0.7645], ["O", 0.6394, 0.5382, 0.7994], ["O", 0.0707, 0.7723, 0.7643], ["O", 0.5432, 0.0695, 0.8836], ["O", 0.6367, 0.2575, 0.94], ["O", 0.1813, 0.212, 0.8016], ["O", 0.7822, 0.8895, 0.8827], ["O", 0.1087, 0.3766, 0.5087], ["O", 0.404, 0.883, 0.973], ["O", 0.0754, 0.4297, 0.7962], ["O", 0.6368, 0.0354, 0.6559], ["O", 0.7381, 0.9896, 0.5678], ["Al", 0.0778, 0.8213, 0.5231], ["Al", 0.3698, 0.5793, 0.7207], ["Al", 0.7518, 0.6876, 0.6727], ["O", 0.7137, 0.8372, 0.6526], ["Al", 0.0741, 0.3789, 0.5601], ["N", 0.5529, 0.2059, 0.7915], ["O", 0.9386, 0.1129, 0.5687], ["Al", 0.9407, 0.0588, 0.7096], ["O", 0.0634, 0.7342, 0.568], ["Zr", 0.3778, 0.6246, 0.5621], ["Zr", 0.6751, 0.6364, 0.5717], ["O", 0.9844, 0.7963, 0.8741], ["O", 0.7981, 0.4111, 0.7624], ["O", 0.7255, 0.5017, 0.548], ["O", 0.8886, 0.8909, 0.9826], ["O", 0.2865, 0.6983, 0.7149], ["O", 0.1124, 0.8777, 0.6746], ["N", 0.7891, 0.6614, 0.8706], ["Zr", 0.1281, 0.8283, 0.6146], ["Al", 0.1529, 0.2674, 0.6384], ["O", 0.8917, 0.2991, 0.9307], ["O", 0.8045, 0.1807, 0.8729], ["O", 0.9487, 0.3987, 0.7129], ["O", 0.1191, 0.5141, 0.5768], ["O", 0.4492, 0.3101, 0.6834], ["O", 0.7703, 0.0341, 0.8207], ["Al", 0.854, 0.8745, 0.6565], ["Al", 0.0915, 0.4296, 0.7081], ["Zr", 0.1365, 0.0981, 0.5699], ["Al", 0.6409, 0.2792, 0.5918], ["Zr", 0.077, 0.5764, 0.9512], ["Al", 0.0559, 0.6084, 0.5421], ["O", 0.4676, 0.7348, 0.8291], ["O", 0.8663, 0.6153, 0.7627], ["N", 0.5422, 0.1694, 0.5775], ["O", 0.4499, 0.8285, 0.6713], ["O", 0.6861, 0.7756, 0.8031], ["Al", 0.7454, 0.1354, 0.6733], ["O", 0.8536, 0.3654, 0.4877], ["Zr", 0.1989, 0.0418, 0.6727], ["O", 0.0919, 0.1341, 0.634], ["Al", 0.4607, 0.005, 0.845], ["Zr", 0.6044, 0.5627, 0.7304], ["O", 0.1115, 0.2406, 0.9379]]}, "definitions": "The barrier for holes is the channel's valence edge less the insulator's, and that for electrons is the insulator's conduction edge less the channel's. By our own rule, the glass's valence edge passes over one filled level for every 20 anions, which in oxides usually puts it 0.2 to 0.7 eV under the highest, and with nitrogen can put it further. Its conduction edge passes over up to as many empty levels that are spread over fewer than ten atoms.", "run_times": ["r²SCAN and HSE06 on the channel's crystal in our DFT code (8 atoms): 52 s on 16 vCPUs (AMD EPYC).", "melt, quench and vibrations of the glass with PET-MAD, 6 runs (118 atoms): 1,166 to 4,016 s each on 4 vCPUs (AMD EPYC, Intel Xeon).", "r²SCAN relaxation of the glass in our DFT code, 6 runs (118 atoms): 136 to 766 s each on 16 vCPUs (AMD EPYC, Intel Xeon).", "levels of the glass in our DFT code, once with HSE06 and twice with dielectric-dependent PBE0, 6 runs (118 atoms): 195 to 764 s each on 16 vCPUs (AMD EPYC, Intel Xeon).", "melt and quench of the insulator on the channel with PET-MAD, 10 runs (270 atoms): 1,027 to 1,771 s each on 16 vCPUs (AMD EPYC).", "r²SCAN relaxation of the stack in our DFT code, 10 runs (270 atoms): 375 to 849 s each on 16 vCPUs (AMD EPYC, Intel Xeon)."]}